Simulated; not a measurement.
{"formula": "BaUO4", "space_group": "Pbcm", "property": "effective masses", "method": {"name": "r²SCAN without spin–orbit coupling or phonons, as the bare bands' conductivity masses, averaged over each edge's carriers at 300 K", "program": "The DFT code and BoltzTraP2 26.3.1"}, "notes": ["A carrier's mass is the harmonic mean over directions.", "The distance to the next band is the least at one k-point, among the states within 0.1 eV of the edge.", "A density-of-states mass gives the effective density of states at 300 K, and can lie under the conductivity mass where a band isn't parabolic.", "Values are capped at 50 mₑ. A heavier mass is only rough, and the interpolation's noise can make it far too light.", "In reality an actinide's 5f bands are much changed by spin–orbit coupling and by correlation, which are left out, so the figures for any edge that is made of them are only a rough guide.", "Coordinates of k are in the reciprocal axes of the conventional cell.", "The remaining notes are on the crystal's structure and ground state.", "Where empty 5f levels set the gap, that in r²SCAN can be far narrower than a hybrid functional's, and we haven't tested it against measurement.", "With spin–orbit coupling a gap in r²SCAN is usually too narrow, so it needn't be nearer the real one than the gap without."], "caution": "Some of these results are doubtful; see the notes after them.", "values": {"electron_mass_mₑ": 35, "electron_masses_by_direction_mₑ": {"along c": 15, "along a": "over 50", "along b": "over 50"}, "electron_density_of_states_mass_mₑ": 24, "effective_density_of_conduction_states_at_300_K_per_cm3": 3e+21, "conduction_bottom_at": "zone-boundary point k = (0.5, 0, 0)", "distance_to_the_next_conduction_band_eV": 0.0, "hole_mass_mₑ": 2.7, "hole_masses_by_direction_mₑ": {"along b": 1.6, "along c": 3.0, "along a": 7.5}, "hole_density_of_states_mass_mₑ": 3.5, "effective_density_of_valence_states_at_300_K_per_cm3": 1.7e+20, "valence_top_at": "zone-boundary point k = (0.5, 0, 0)", "distance_to_the_next_valence_band_eV": 0.0}, "structure": {"cell": {"a": 5.795, "b": 8.146, "c": 8.249}, "sites": [["Ba", "4d", 0.4798, 0.1963, 0.25], ["U", "4a", 0, 0, 0], ["O", "4c", 0.1497, 0.25, 0], ["O", "4d", 0.1205, 0.527, 0.25], ["O", "8e", 0.2944, 0.5756, 0.5697]], "relaxed_in": "r²SCAN", "starting_structure": "a calculated one from the Materials Project"}, "ground_state": {"method": "r²SCAN", "program": "dft", "energy_above_hull_meV_per_atom": 0, "magnetic_order": "none"}, "notes_on_the_results": {"notes": ["Electrons, whose edge lies at the zone-boundary point k = (0.5, 0, 0): 15.1 mₑ along c, 77 along a and 180 along b, with a harmonic mean of 35.3. Their density-of-states mass, with all bands and valleys, is 24.4 mₑ. Two bands meet at the edge."], "on_the_method": {"known_error": "We have no test on bands as narrow as its electrons', whose masses depend strongly on the functional, and whose real carriers often hop as small polarons."}}, "run_times": {"this_property": ["r²SCAN single point with band energies, 5 runs (24 atoms, 24 k-points): from 18 s (bands at 36 k-points) to 69 s (bands at 320 k-points) on 16 vCPUs (AMD EPYC), summing to 3.8 min.", "BoltzTraP2, band interpolation and Boltzmann transport (24 atoms, 16 bands, 446 irreducible k-points): 6 s on 4 vCPUs (AMD EPYC).", "Together these used 61 vCPU-minutes."]}}